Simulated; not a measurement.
{"formula": "Nb2VW", "space_group": "P4/mmm", "property": "orbital make-up of the electronic states", "method": {"name": "r²SCAN, with Löwdin's projections of the states", "program": "our DFT code", "known_error": "In our tests on 61 crystals, our DFT code and VASP agreed within 0.05 eV on a centre and 1 point on a share nine times in ten, but another choice of orbitals often changes a share by 10 to 60% of itself, and typically moves a centre by 0.1 eV, or by 0.3 for an early metal's d and 0.7 for a metal's p."}, "notes": ["Our DFT code projects the states on free atoms' orbitals, made orthogonal by Löwdin's method, and our own script averages over energy, so counts and shares are approximate.", "A shell's centre is the mean energy of the middle 80% of its filled states, over all its element's atoms, and its marks are the means around their 10% and 90% points. Its count includes its share of the bonds, so a formally empty shell has one too.", "Energies are from the Fermi level, and states are counted down to −17 eV. A shell may have gaps between its marks, so its centre is a mean and needn't be a level. Weight in a distant band can pull a mark far out, and the centre too.", "Densities of states are of both spins, and are converged to about 5%, except beside narrow peaks and in dips. Those at the Fermi level are averaged over about 0.1 eV, so beside a steep edge they take in its tail.", "The rest of the states lies in shells that aren't named, such as most elements' outer s, or in no orbital, as between the atoms. Most metals' empty p shells aren't projected on, so their neighbours' counts and shares take in part of that weight.", "These states are calculated without spin–orbit coupling, which would split W 5d.", "The remaining notes are on the crystal's structure and ground state.", "r²SCAN can give a metal moments that are too large, or that the real one lacks, and can choose the wrong order."], "values": {"filled_shells": {"Nb 4d": {"electrons_per_atom": 4.3, "centre_eV": -2.11, "lower_mark_eV": -3.9, "upper_mark_eV": -0.6}, "V 3d": {"electrons_per_atom": 3.8, "centre_eV": -1.52, "lower_mark_eV": -3.2, "upper_mark_eV": -0.4}, "W 5d": {"electrons_per_atom": 5.0, "centre_eV": -2.09, "lower_mark_eV": -3.8, "upper_mark_eV": -0.6}}, "states_at_the_fermi_level_per_eV_per_atom": 0.82, "mean_states_per_eV_per_atom_in_ranges_from_the_fermi_level": {"−1.5 to 0 eV": 1.26, "−0.3 to 0 eV": 0.8, "0 to 0.3 eV": 1.04, "0 to 1.5 eV": 0.65}, "shares_at_the_fermi_level_percent": {"Nb 4d": 39, "V 3d": 30, "W 5d": 14, "the rest": 17}, "states_at_the_fermi_level_per_eV_per_atom_of_its_element": {"Nb 4d": 0.64, "V 3d": 0.99, "W 5d": 0.46}}, "structure": {"cell": {"a": 4.542, "c": 3.21}, "sites": [["Nb", "2e", 0, 0.5, 0.5], ["V", "1a", 0, 0, 0], ["W", "1c", 0.5, 0.5, 0]], "relaxed_in": "r²SCAN", "starting_structure": "a calculated one from the Alexandria database"}, "ground_state": {"method": "r²SCAN", "program": "our DFT code", "energy_above_hull_meV_per_atom": 58, "magnetic_order": "antiferromagnetic"}, "notes_on_the_results": {"notes": ["Within 1.5 eV of the Fermi level the density of states, per eV and atom and averaged over about 0.1 eV, is highest (1.83) at −0.85 eV. It stays above half of that from −2.28 to −0.38 eV, which reaches beyond those 1.5 eV. Within 1.5 eV of the Fermi level it is lowest (0.49) at +0.70 eV."]}, "run_times": {"this_property": ["Our DFT code, r²SCAN single point with density of states (16 atoms, 200 k-points, 1,215-point k-mesh for the density of states, spin-polarised): 2.0 min on 16 vCPUs (Intel Xeon)."]}}